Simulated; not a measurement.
{"formula": "Sr3ScZr2As6", "space_group": "C2/m", "property": "optical response and colour of a metal", "method": {"name": "r²SCAN+rVV10", "program": "dft", "known_error": "In our tests on 21 metals, its reflectance near 633 nm missed the measured one by 4 percentage points in the median, but by 19 to 28 in copper, TiN and AuAl₂, and in an earlier test by 38 in VN."}, "notes": ["The spectrum is that of independent particles, without local fields or spin–orbit coupling. The free electrons' damping isn't calculated, but taken as 0.1 eV. The transitions between bands are smeared by 0.1 eV, and their lifetimes, which would smooth peaks and dips, are left out.", "A reflectance is a flat surface's at normal incidence, and the colour is that of its mirror reflection in daylight. They and ε are means over polarisations. The film is free-standing and has that mean ε, and the sunlight is AM1.5G. The sphere is far smaller than the wavelength, and a value for a range is a mean over photon energy.", "The lowest plasmon is taken as the first energy at which ε₁ rises through zero with an ε₂ under 2, or under 5 if that zero is sharp. The strongest peak of energy loss can lie far higher. Over 8 eV ε₁ often grazes zero, so the plasmon can be many eV wide, and another zero could have counted. Its energy hasn't been tested against measurement."], "values": {"unscreened_plasma_energy_of_free_electrons_eV": 2.59, "least_unscreened_plasma_energy_over_polarisations_eV": 2.01, "polarisation_of_plasmon_and_onset": "in the direction in which the crystal conducts best", "lowest_plasmon_eV": 15.53, "interband_onset_eV": null, "reflectance_percent": {"450 nm": 27, "550 nm": 40, "633 nm": 41, "650 nm": 40}, "permittivity_at_633_nm": {"ε1": 4.2, "ε2": 12}, "interband_ε2": {"0.5 eV": 17, "0.75 eV": 8.5, "1 eV": 11, "1.25 eV": 14, "1.5 eV": 13, "2 eV": 12, "3 eV": 6.0, "5 eV": 10}, "colour_CIELAB": {"L*": 69, "a*": -3, "b*": 14, "C*": 15}, "sunlight_absorbed_by_an_opaque_piece_percent": 61, "daylight_through_a_10_nm_film_percent": 41, "width_of_hyperbolic_range_eV": 0.0, "absorption_of_a_small_sphere_in_water_um2_per_um3": {"400 to 700 nm": 18, "700 to 1350 nm": 6.5}, "mean_interband_ε2_from_800_to_2500_nm": 12}, "structure": {"cell": {"a": 7.002, "b": 12.124, "c": 7.405, "beta": 108.36}, "sites": [["Sr", "2a", 0, 0, 0], ["Sr", "4g", 0, 0.3338, 0], ["Sc", "2d", 0, 0.5, 0.5], ["Zr", "4h", 0, 0.1669, 0.5], ["As", "4i", 0.2352, 0, 0.7118], ["As", "8j", 0.2384, 0.3323, 0.7119]], "relaxed_in": "r²SCAN+rVV10", "starting_structure": "a calculated one from the Alexandria database"}, "ground_state": {"method": "r²SCAN+rVV10", "program": "dft", "energy_above_hull_meV_per_atom": 32, "magnetic_order": "none"}, "notes_on_the_results": {"notes": ["The free electrons' plasma energy is 2.59 eV (2.8 along a, 2.8 along b and 2.0 perpendicular to the ab plane). The plasmon is given for light polarised in the direction in which the crystal conducts best. That polarisation's ε₁ first rises through zero at 0.80 eV, but with an ε₂ of 9.9 that is too damped to count as a plasmon. The lowest zero that is sharp, or has little loss, is the plasmon at 15.53 eV.", "Up to 8 eV, the mean ε₂ of the transitions between bands has local peaks of 17 at 0.5 eV, 14 at 1.3 eV and 10 at 4.6 eV. For light polarised in the direction in which the crystal conducts best, the ε₂ of the transitions between bands is already over 1 at 0.3 eV, the lowest energy that is looked at, so no onset is given. A clear window, in which it stays under 1 just above the plasmon, is looked for only where the plasmon lies under 5 eV.", "At 633 nm, by axis, ε is 3.1 + 14i along b, 3.4 + 14i along a and 6.0 + 8.2i perpendicular to the ab plane. Depending on the polarisation, the reflectance runs from 32 to 45%, a contrast of 13 points.", "Between 0.5 and 5 eV, a small sphere of it in water absorbs with its most prominent peak at 2.48 eV, where its cross-section for each volume is 24 μm² per μm³ and ε is 0.37 + 7.1i for the polarisation that absorbs most. By 5 eV that cross-section has risen further, to 45. The sphere's plasmon needs ε₁ near −3.5 and a small ε₂.", "From 5.06 eV to 6.51 eV, ε₁ is negative for one polarisation and positive for another, and that is the widest of several such stretches. But to count as hyperbolic it has to be larger in size than ε₂ in both, and no such range is 0.05 eV wide. Within that stretch it comes nearest at 6.08 eV, where ε is −1.9 + 5.1i along b and 1.2 + 7.3i perpendicular to the ab plane."]}, "run_times": {"this_property": ["r²SCAN+rVV10 single point with independent-particle optics (12 atoms, 192 k-points, 191 bands, k·p interpolation between the k-points): 77 s on 16 vCPUs (AMD EPYC)."]}}